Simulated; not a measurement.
{"formula": "MgNb3Ru4", "space_group": "I4/mmm", "property": "Mössbauer parameters", "of": {"nucleus": "99Ru"}, "method": {"name": "r²SCAN", "program": "dft", "known_error": "In our tests its isomer shifts missed 11 measured ones by 0.06 mm/s on average, of a range of 1.9."}, "notes": ["The parameters are for atoms at rest. Velocities are for the γ ray of 89.4 keV. The coupling is eQVzz, for the excited level's tabulated quadrupole moment Q of +231 mb (Stone, IAEA, INDC(NDS)-0833, 2021).", "The isomer shift is against Ru metal, from the density at the nucleus by a straight line that is fitted to the measured shifts of 11 sites. Four of those are complex ions, which we calculated in salts of our own choice. We haven't compared this nucleus's calculated couplings with measured ones."], "values": {"sites": {"Ru": {"isomer_shift_mm_per_s": -0.06, "quadrupole_coupling_mm_per_s": 0.05, "Vzz_1e21_V_per_m2": 0.63, "asymmetry": 0.42, "Vzz_axis": "at right angles to c"}}}, "structure": {"cell": {"a": 4.431, "c": 12.551}, "sites": [["Mg", "2a", 0, 0, 0], ["Nb", "2b", 0, 0, 0.5], ["Nb", "4e", 0, 0, 0.2468], ["Ru", "8g", 0, 0.5, 0.1251]], "relaxed_in": "r²SCAN", "starting_structure": "a calculated one from the Alexandria database"}, "ground_state": {"method": "r²SCAN", "program": "dft", "energy_above_hull_meV_per_atom": 0, "magnetic_order": "none"}, "notes_on_the_results": {"notes": ["By Löwdin's projections, Ru's d orbitals hold 7.42 electrons, and dxy + dx²−y² − (dxz + dyz)/2 − dz² is +0.09, with z along the axis of Vzz. These counts move charge from anions to cations, so they compare only between sites with like neighbours, and to about 0.03 electron. A positive imbalance makes Vzz more positive, but uneven p orbitals, which aren't counted, often outweigh it."]}, "run_times": {"this_property": ["r²SCAN single point with electric field gradients (8 atoms, 3,200 k-points): 13 s on 16 vCPUs (AMD EPYC).", "r²SCAN single point with electric field gradients (8 atoms, 1,600 k-points): 20 s on 4 vCPUs (AMD EPYC).", "r²SCAN single point (8 atoms, 800 k-points): 17 s on 4 vCPUs (AMD EPYC).", "Together these used 5.9 vCPU-minutes."]}}